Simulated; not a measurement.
{"formula": "Mg3VBr8", "space_group": "R-3m", "property": "one free layer's structure and bands, and the energy to peel it off the crystal", "method": {"name": "r²SCAN+U+rVV10 (U = 1 eV on V), with HSE06 for the gap that is marked so", "program": "dft", "known_error": "Layers with moments or a Hubbard U are all but untested against measurement, and in our tests of r²SCAN+rVV10 on others its exfoliation energies lay within the wide scatter of measurements for three crystals and 35% under the one measurement for a fourth, the gaps of 11 monolayers were on average a fifth narrower than tunnelling spectra give on a substrate (which itself narrows them), and the ionisation energies of three dichalcogenides were within 0.15 eV of the usual values on a substrate, so that with the narrow gaps their affinities came out 0.4 to 0.6 eV too large, while wide-gap BN's ionisation energy was 1.5 eV too small. Those tests were all without HSE06."}, "notes": ["The gap is called direct or indirect in the zone of the layer's magnetic cell.", "The layer's gap and levels depend on the Hubbard U, and on the program: in our tests on three such layers, two programs' gaps differed by 0.03 to 0.5 eV.", "The layer's values leave out spin–orbit coupling.", "The free layer keeps the order of spins that it has within the crystal, and no other was tried.", "The shortest contact between the crystal's layers is Br–Br.", "The layer was relaxed with about 14 Å of vacuum between its images, keeping its symmetry, and wasn't tested for distortions or unstable vibrations. Its cell is converged to about 0.3% by its stress, with any steps made between relaxations in fixed cells.", "The space group and the ground state are the bulk crystal's, as are the sizes of the errors in the later notes, though their warnings about the method hold for the layer too.", "The remaining notes are on the crystal's structure and ground state.", "In our tests on five chlorides and bromides, the gap in r²SCAN with a U was up to 1.5 eV too narrow.", "r²SCAN+U+rVV10 can choose the wrong magnetic order, or give one to a crystal that really has none."], "caution": "Some of these results are doubtful; see the notes after them.", "values": {"exfoliation_energy_meV_per_Å2": 12.0, "exfoliation_energy_meV_per_atom": 50, "layer_band_gap_eV": 3.37, "layer_gap_is_direct": true, "layer_valence_top_at": "S", "layer_conduction_bottom_at": "S", "layer_band_gap_hse06_eV": 4.42, "layer_ionisation_energy_eV": 6.18, "layer_electron_affinity_eV": 2.81, "layer_magnetic_order": "antiferromagnetic", "layer_thickness_between_outermost_nuclei_Å": 3.01, "layer_strain_when_freed_percent": 0.0, "layer_spacing_in_the_crystal_Å": 6.26, "shortest_contact_between_layers_Å": 3.94}, "structure": {"free_layer": {"layer_group_in_its_standard_setting": "p-3m1", "cell": {"a": 7.638, "b": 13.229, "gamma": 90.0}, "columns": ["element", "x", "y", "height_Å", "moment_within_its_sphere_μB"], "atoms": [["Mg", 0.0, 0.5, 0.0, 0.0], ["Mg", 0.25, 0.25, 0.0, 0.0], ["Mg", 0.25, 0.75, 0.0, 0.0], ["Mg", 0.5, 0.0, 0.0, 0.0], ["Mg", 0.75, 0.25, 0.0, 0.0], ["Mg", 0.75, 0.75, 0.0, 0.0], ["V", 0.0, 0.0, 0.0, -2.59], ["V", 0.5, 0.5, 0.0, 2.59], ["Br", 0.0, 0.6667, -1.504, 0.0], ["Br", 0.5, 0.1667, -1.504, 0.0], ["Br", 0.2487, 0.9171, -1.497, 0.01], ["Br", 0.2513, 0.4171, -1.497, -0.01], ["Br", 0.7487, 0.4171, -1.497, -0.01], ["Br", 0.7513, 0.9171, -1.497, 0.01], ["Br", 0.0, 0.1658, -1.496, 0.01], ["Br", 0.5, 0.6658, -1.496, -0.01], ["Br", 0.0, 0.8342, 1.496, 0.01], ["Br", 0.5, 0.3342, 1.496, -0.01], ["Br", 0.2487, 0.0829, 1.497, 0.01], ["Br", 0.2513, 0.5829, 1.497, -0.01], ["Br", 0.7487, 0.5829, 1.497, -0.01], ["Br", 0.7513, 0.0829, 1.497, 0.01], ["Br", 0.0, 0.3333, 1.504, 0.0], ["Br", 0.5, 0.8333, 1.504, 0.0]], "relaxed_in": "r²SCAN+U+rVV10 (U = 1 eV on V)"}, "bulk_crystal": {"cell": {"a": 7.638, "c": 18.792}, "sites": [["Mg", "9d", 0.5, 0, 0.5], ["V", "3b", 0, 0, 0.5], ["Br", "6c", 0, 0, 0.2465], ["Br", "18h", 0.1658, 0.8342, 0.5796]], "relaxed_in": "r²SCAN+U+rVV10 (U = 1 eV on V)", "starting_structure": "a calculated one from the Alexandria database"}}, "ground_state": {"method": "r²SCAN+U+rVV10", "program": "dft", "energy_above_hull_meV_per_atom": 0, "magnetic_order": "antiferromagnetic"}, "notes_on_the_results": {"notes": ["Where the edges lie is less sure than the gap, since other valleys may come close.", "In HSE06, by the DFT code, at the same positions and without spin–orbit coupling, the layer's gap is 4.42 eV. The crystal's gap in HSE06 is 4.26 eV.", "The cell given is the layer's magnetic one, with 2 times the area of its chemical cell.", "The remaining notes are on the crystal's structure and ground state.", "The spins lie 7.6 Å or more apart and hardly couple, so they would be paramagnetic at all but the lowest temperatures."]}, "run_times": {"this_property": ["r²SCAN+U+rVV10 single point, 9 runs (24 atoms, spin-polarised): from 7 s to 20 s (both of those: 30 k-points) on 16 vCPUs, summing to 2.2 min.", "r²SCAN+U+rVV10 relaxation in a fixed cell (24 atoms, 6 k-points, spin-polarised, cell with vacuum, 3 steps): 15 s on 16 vCPUs (AMD EPYC).", "r²SCAN+U+rVV10 single point with band energies, 2 runs (24 atoms, 6 k-points, spin-polarised, cell with vacuum): 48 s (bands at 26 k-points) and 57 s (bands at 33 k-points) on 16 vCPUs (AMD EPYC).", "HSE06 single point with band energies (24 atoms, 4 k-points, bands at 3 k-points, spin-polarised, cell with vacuum): 49 s on 32 vCPUs (AMD EPYC).", "HSE06 single point with band energies (24 atoms, 8 k-points, bands at 1 k-point, spin-polarised): 23 s on 16 vCPUs (AMD EPYC).", "Together these used 99 vCPU-minutes."]}}